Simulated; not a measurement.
{"series": "Core levels after a step on β-Si₃N₄(0001) with 6.0 NH₂ and 6.0 NH per nm²: SbL₃ binds at N–H and loses L as HL", "what_changes": "the ligand L", "about": "These values are gathered from the members' own records, and the series may have further members that aren't given here. A pair of members is compared in the methods that have both. The methods disagree on it if two put it in opposite orders, each by more than any stated margin, and it's otherwise too close to tell if one is within that margin. Signs are counted likewise. A percentage is null where the mean size is within the margin. Agreement between methods doesn't show that they're right.", "quantities": [{"quantity": "Sb 3d5/2 binding energy from the clean face's vacuum level, in eV", "methods_and_checks": ["Plane-wave PAW DFT in VASP 6.6.1, as the difference of total energies with and without a core hole, corrected on a surface for the hole's periodic images. Each functional takes the same structure, which r²SCAN+rVV10 in our DFT code relaxed, mostly from a learned potential's proposal. Each element's binding energies are tied to one measured line, so the functionals' agreement on their size shows little, and it's their changes between members that test them. The runs have a frozen core, and on our test molecules r²SCAN's 2p shifts of Al, Si, P and S were on average 6 to 7% larger than all-electron PySCF's, by up to 0.6 eV, and some metals' were off by as large a share or more. A small shift whose initial- and final-state parts nearly cancel can be off by a larger one. A member with unlike atoms of an element gives the sort that its note names. Unless the quantity names an element, that atom can be of another element from one member to the next, as the one that binds comes first. Outside metals each face has its own zero, its vacuum level, so a change of binding energy between faces includes that of their potentials, and spectra wouldn't show it as it stands. Members can differ in their site and coverage, and their own records have the known errors."], "members": [{"member": "Cl", "note": "3d5/2 of Sb in Cl2Sb, bonded to 2 Cl, and to N of the surface; its own record has a doubt; its sort is unchecked against measurements. Its energy was slow to settle, probably as electrons drifted into a level that the hole pulls down, so every functional's value may include some or all of that transfer.", "r²SCAN": 534.76, "HSE06": 534.92, "PBEsol": 534.68}, {"member": "NMe₂", "note": "3d5/2 of Sb in C4H12N2Sb, bonded to 2 N, and to N of the surface; its own record has a doubt; its sort is unchecked against measurements. Its energy was slow to settle, probably as electrons drifted into a level that the hole pulls down, so every functional's value may include some or all of that transfer.", "HSE06": 533.62, "PBEsol": 533.5}, {"member": "OEt", "note": "3d5/2 of Sb in C4H10O2Sb, bonded to 2 O, and to N of the surface; its own record has a doubt; its sort is unchecked against measurements. Its energy was slow to settle, probably as electrons drifted into a level that the hole pulls down, so every functional's value may include some or all of that transfer.", "r²SCAN": 534.04, "HSE06": 534.17, "PBEsol": 533.98}]}, {"quantity": "shift from the substrate's own line, of a surface atom that the species has changed, in eV", "methods_and_checks": ["Plane-wave PAW DFT in VASP 6.6.1, as the difference of total energies with and without a core hole, corrected on a surface for the hole's periodic images. Each functional takes the same structure, which r²SCAN+rVV10 in our DFT code relaxed, mostly from a learned potential's proposal. Each element's binding energies are tied to one measured line, so the functionals' agreement on their size shows little, and it's their changes between members that test them. The runs have a frozen core, and on our test molecules r²SCAN's 2p shifts of Al, Si, P and S were on average 6 to 7% larger than all-electron PySCF's, by up to 0.6 eV, and some metals' were off by as large a share or more. A small shift whose initial- and final-state parts nearly cancel can be off by a larger one. A member with unlike atoms of an element gives the sort that its note names. Unless the quantity names an element, that atom can be of another element from one member to the next, as the one that binds comes first. Outside metals each face has its own zero, its vacuum level, so a change of binding energy between faces includes that of their potentials, and spectra wouldn't show it as it stands. Members can differ in their site and coverage, and their own records have the known errors."], "members": [{"member": "Cl", "note": "1s of surface N bonded to H and Si, and to Sb of the species; its own record has a doubt; its sort is unchecked against measurements. Its energy was slow to settle, probably as electrons drifted into a level that the hole pulls down, so every functional's value may include some or all of that transfer.", "HSE06": 1.14, "PBEsol": 1.1}, {"member": "NMe₂", "note": "1s of surface N bonded to H and Si, and to Sb of the species; its own record has a doubt; its sort is unchecked against measurements. Its energy was slow to settle, probably as electrons drifted into a level that the hole pulls down, so every functional's value may include some or all of that transfer.", "HSE06": 0.62}, {"member": "OEt", "note": "1s of surface N bonded to H and Si, and to Sb of the species; its own record has a doubt; its sort is unchecked against measurements. Its energy was slow to settle, probably as electrons drifted into a level that the hole pulls down, so every functional's value may include some or all of that transfer.", "HSE06": 0.84, "PBEsol": 0.81}]}, {"quantity": "C 1s binding energy from the clean face's vacuum level, in eV", "methods_and_checks": ["Plane-wave PAW DFT in VASP 6.6.1, as the difference of total energies with and without a core hole, corrected on a surface for the hole's periodic images. Each functional takes the same structure, which r²SCAN+rVV10 in our DFT code relaxed, mostly from a learned potential's proposal. Each element's binding energies are tied to one measured line, so the functionals' agreement on their size shows little, and it's their changes between members that test them. The runs have a frozen core, and on our test molecules r²SCAN's 2p shifts of Al, Si, P and S were on average 6 to 7% larger than all-electron PySCF's, by up to 0.6 eV, and some metals' were off by as large a share or more. A small shift whose initial- and final-state parts nearly cancel can be off by a larger one. A member with unlike atoms of an element gives the sort that its note names. Unless the quantity names an element, that atom can be of another element from one member to the next, as the one that binds comes first. Outside metals each face has its own zero, its vacuum level, so a change of binding energy between faces includes that of their potentials, and spectra wouldn't show it as it stands. Members can differ in their site and coverage, and their own records have the known errors."], "members": [{"member": "NMe₂", "note": "1s of C in C4H12N2Sb, bonded to 3 H and N; its own record has a doubt; its sort is unchecked against measurements. Its energy was slow to settle, probably as electrons drifted into a level that the hole pulls down, so every functional's value may include some or all of that transfer.", "HSE06": 289.72, "PBEsol": 289.75}, {"member": "OEt", "note": "1s of C in C4H10O2Sb, bonded to 2 H, O and C; its own record has a doubt; its sort is unchecked against measurements. Its energy was slow to settle, probably as electrons drifted into a level that the hole pulls down, so every functional's value may include some or all of that transfer.", "r²SCAN": 290.09, "HSE06": 290.11, "PBEsol": 290.04}]}]}